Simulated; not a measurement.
{"formula": "NaGeVS3", "space_group": "P2_1/m", "property": "refractive index and optical absorption", "method": {"name": "r²SCAN+rVV10 by independent particles, moved to HSE06's gap, without excitons, local fields, phonons or spin–orbit coupling", "program": "dft", "known_error": "We have no test on magnets, and in our tests on 54 other crystals with direct gaps over 1.2 eV, it missed the refractive index measured below the gap by 3% on average."}, "notes": ["HSE06 can open a false gap in a magnetic chalcogenide, pnictide or intermetallic compound of V, Cr, Fe, Co or Ni that is really a metal, or make a real gap far too wide: in one of our tests three times the measured one.", "The onsets share the error of HSE06's gap. In our tests on 44 magnetic insulators of 3d metals, HSE06 missed the measured gap, mostly an edge of absorption, by 0.7 eV on average, and was usually too wide.", "Coordinates of k are in the reciprocal axes of the conventional cell.", "The remaining notes are on the crystal's structure and ground state.", "Without a U, the gap in r²SCAN+rVV10 of a compound with moments on an open d shell can be several times too narrow.", "r²SCAN+rVV10 can choose the wrong magnetic order, or give one to a crystal that really has none."], "caution": "Some of these results are doubtful; see the notes after them.", "values": {"refractive_index_at_long_wavelengths": 2.98, "electronic_permittivity": 8.88, "refractive_index_at_589_nm": 3.02, "refractive_index_at_589_nm_by_polarisation": {"along b": 2.48, "perpendicular to the bc plane": 2.61, "along c": 3.84}, "birefringence_at_long_wavelengths": 0.657, "birefringence_at_589_nm": 1.352, "abbe_number": null, "onset_of_direct_absorption_at_1_per_μm_eV": 1.18, "onset_above_band_gap_eV": 0.14, "onset_of_direct_absorption_at_10_per_μm_eV": 1.31, "direct_absorption_at_589_nm_per_μm": 16, "efficiency_of_an_ideal_solar_cell_0.5_μm_thick_by_direct_absorption_percent": 28.0}, "structure": {"cell": {"a": 6.703, "b": 3.606, "c": 10.211, "beta": 103.73}, "sites": [["Na", "2e", 0.061, 0.25, 0.1805], ["Ge", "2e", 0.3717, 0.25, 0.5619], ["V", "2e", 0.5432, 0.25, 0.1297], ["S", "2e", 0.2613, 0.25, 0.9432], ["S", "2e", 0.6204, 0.25, 0.7657], ["S", "2e", 0.8006, 0.25, 0.3554]], "relaxed_in": "r²SCAN+rVV10", "starting_structure": "a calculated one from the Open Quantum Materials Database"}, "ground_state": {"method": "r²SCAN+rVV10", "program": "dft", "energy_above_hull_meV_per_atom": 36, "magnetic_order": "ferromagnetic", "kind_of_order_is_decided_in_this_method": false}, "notes_on_the_results": {"notes": ["Every transition is moved up by 0.82 eV, which makes the least direct gap 1.18 eV, as in HSE06. The band gap in HSE06 is 1.04 eV, and without phonons nothing is absorbed between the two.", "The transition across r²SCAN+rVV10's least direct gap, at a point near k = (0, 0.1, 0), is weak: its Kane energy 2|p|²/m is 0.16 eV, as a mean over polarisations. The first transition at that point whose mean Kane energy is 1 eV or more lies 2.66 eV higher.", "Some polarisation reaches 1 per μm at 1.18 eV, and at 1.28 eV all of them do, a spread of 0.10 eV. The first polarisation lies along c and the last nearly perpendicular to the bc plane, 88° apart.", "Up to 8 eV, the mean ε₂, smoothed by 0.1 eV, has peaks of 5.6 at 1.4 eV, 4.4 at 2.0 eV, 8.4 at 5.3 eV and 8.9 at 6.2 eV.", "Light of 589 nm lies above the direct gap, so the index there is the real part of a complex one, which we haven't tested and which can change fast with the wavelength. The mean index doesn't rise from 656 nm to 486, where it is 3.31 and 2.76, so it has no Abbe number.", "Sunlight (AM1.5G) offers 45.9 mA/cm² above the band gap of 1.04 eV, of which a film 500 nm thick on a mirror, with no reflection at its front, absorbs 40.6 by direct transitions. With only the radiative loss of a perfect absorber with that gap, a film's efficiency would be 28.0%. That is as uncertain as the absorption near the edge.", "The shift exceeds the gap that it corrects, so the strength of the absorption near the edge is uncertain. Where that absorption is strong, the index is uncertain too, even at long wavelengths. In a magnet one shift for all transitions is crude, and those within an ion's own shell, which colour many such crystals, are missing. Local fields would lower the index and the absorption most for light polarised perpendicular to its layers. In our tests on four layered semiconductors, that index less the one within the layers was 0.2 to 0.6 too high, so a large birefringence may be half the real one, and a small one many times too small or of the wrong sign.", "The remaining notes are on the crystal's structure and ground state.", "The magnetic order is undecided, since the lowest states are too close to rank with confidence.", "The gap depends on the order: in r²SCAN+rVV10 and on the same k-points, another state, with opposed spins and no net moment, has a gap that is 0.07 eV wider."]}, "run_times": {"this_property": ["HSE06 single point with band energies, 2 runs (12 atoms, 30 k-points, bands at 10 k-points, spin-polarised): 70 to 84 s each on 16 vCPUs (Intel Xeon).", "PBEsol+U single point, 6 runs (12 atoms, 12 k-points, spin-polarised): 9 to 14 s each on 4 vCPUs (Intel Xeon), summing to 64 s.", "PBEsol+U search for the lowest filling of the orbitals (12 atoms, 12 k-points, spin-polarised, light settings): 1.8 min on 4 vCPUs (Intel Xeon).", "r²SCAN+rVV10 single point with independent-particle optics (12 atoms, 160 k-points, 80-point k-mesh for the optics, 113 bands, k·p interpolation between the k-points, spin-polarised): 54 s on 16 vCPUs (Intel Xeon).", "r²SCAN+rVV10 single point with independent-particle optics (12 atoms, 160 k-points, 1 k-point for the optics, 25 empty bands, spin-polarised): 44 s on 16 vCPUs (Intel Xeon).", "Together these used 79 vCPU-minutes."]}}